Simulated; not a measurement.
{"formula": "K3HBr2", "space_group": "P-3m1", "property": "electric field gradients and quadrupole couplings", "method": {"name": "r²SCAN+rVV10", "program": "dft", "known_error": "In our tests on 74 crystals, 83 quadrupole couplings of various elements lay typically 10% from the measured ones, and within 25% four times in five, though small ones can be far off."}, "notes": ["The gradients are for atoms at rest. Vzz is the tensor's principal value of largest size. A coupling is the size of eQVzz/h, for the isotope's tabulated quadrupole moment Q (Stone, IAEA, INDC(NDS)-0833, 2021). A site's number counts its element's sites in the structure's order.", "Our tests had no ²H.", "The remaining notes are on the crystal's structure and ground state.", "The gap in r²SCAN+rVV10 is typically 20 to 30% too narrow, by our tests."], "values": {"sites": {"K1": {"Vzz_1e21_V_per_m2": -0.66, "asymmetry": 0.0, "isotope": "39K", "quadrupole_coupling_size_MHz": 0.967, "highest_NQR_line_MHz": 0.483}, "K2": {"Vzz_1e21_V_per_m2": 0.4, "asymmetry": 0.0, "isotope": "39K", "quadrupole_coupling_size_MHz": 0.579, "highest_NQR_line_MHz": 0.289}, "H": {"Vzz_1e21_V_per_m2": -0.027, "asymmetry": 0.0, "isotope": "2H", "quadrupole_coupling_size_MHz": 0.0019, "highest_NQR_line_MHz": 0.0014}, "Br": {"Vzz_1e21_V_per_m2": 2.39, "asymmetry": 0.0, "Vzz_axis": "along c", "isotope": "79Br", "quadrupole_coupling_size_MHz": 17.8, "highest_NQR_line_MHz": 8.91}}}, "structure": {"cell": {"a": 4.429, "c": 10.943}, "sites": [["K", "1a", 0, 0, 0], ["K", "2d", "1/3", "2/3", 0.3615], ["H", "1b", 0, 0, 0.5], ["Br", "2d", "1/3", "2/3", 0.8194]], "relaxed_in": "r²SCAN+rVV10", "starting_structure": "a calculated one from the Open Quantum Materials Database"}, "ground_state": {"method": "r²SCAN+rVV10", "program": "dft", "energy_above_hull_meV_per_atom": 24, "magnetic_order": "none"}, "notes_on_the_results": {"notes": ["By Löwdin's projections, Br's p orbital along the axis of Vzz holds 1.92 electrons, and the two across it 1.93 each on average. These counts move charge from anions to cations, so they compare only between sites with like neighbours, and to about 0.03 electron. In our tests an imbalance of under 0.2 electron followed the gradient poorly."]}, "run_times": {"this_property": ["r²SCAN+rVV10 single point with electric field gradients (6 atoms, 243 k-points): 11 s on 4 vCPUs (Intel Xeon).", "r²SCAN+rVV10 single point (6 atoms, 243 k-points): 12 s on 4 vCPUs (Intel Xeon).", "Together these used 92 vCPU-seconds."]}}